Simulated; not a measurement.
{"formula": "Li4YbN2", "space_group": "I4_1/amd", "property": "effective masses", "method": {"name": "r²SCAN without spin–orbit coupling or phonons, as the bare bands' conductivity masses, averaged over each edge's carriers at 300 K", "program": "The DFT code and BoltzTraP2 26.3.1", "known_error": "Our tests don't cover masses that fail their checks, or that are from a gap under 0.1 eV."}, "notes": ["Carrier masses, by BoltzTraP2 on the DFT code's bands in r²SCAN without spin–orbit coupling, whose gap is 0.08 eV. They are averaged over the carriers in all of a band edge's valleys at 300 K, with one relaxation time. Below, k is in the reciprocal axes of the conventional cell. The figures in these notes are only a guide, and aren't given as values.", "Values are capped at 50 mₑ. A heavier mass is only rough, and the interpolation's noise can make it far too light.", "r²SCAN puts ytterbium's filled 4f states too high, so the holes here may be theirs where a real crystal's aren't.", "The remaining notes are on the crystal's structure and ground state.", "r²SCAN binds trivalent Yb too weakly, by about 0.6 eV for each Yb atom beyond its usual error, and divalent YbCl₂ by 0.4, in our tests against measurement.", "r²SCAN puts ytterbium's filled 4f states too high, so the real gap may be much wider than r²SCAN's."], "caution": "Some of these results are doubtful; see the notes after them.", "structure": {"origin_choice": 2, "cell": {"a": 3.74, "c": 24.766}, "sites": [["Li", "8e", 0, 0.25, 0.3109], ["Li", "8e", 0, 0.25, 0.7703], ["Yb", "4a", 0, 0.75, 0.125], ["N", "8e", 0, 0.25, 0.0638]], "relaxed_in": "r²SCAN", "starting_structure": "a guess, made by putting other elements into another crystal's structure, and relaxing or resizing it with learned potentials"}, "values": {"electron_mass_mₑ": null, "hole_mass_mₑ": null}, "ground_state": {"method": "r²SCAN", "program": "dft", "energy_above_hull_meV_per_atom": 58, "magnetic_order": "none"}, "notes_on_the_results": {"notes": ["Electrons, whose edge lies at the zone-boundary point k = (0.5, 0.5, 0): 0.71 mₑ in the ab plane and 53 along c, with a harmonic mean of 1.06. Their density-of-states mass, with all bands and valleys, is 2.98 mₑ. Two bands meet at the edge, to within 5 meV.", "Holes, whose edge lies at the zone-boundary point k = (0.5, 0, 0.5): 60 mₑ in the ab plane and 1200 along c, with a harmonic mean of 88. Their density-of-states mass, with all bands and valleys, is 54 mₑ. At the edge's own wavevector, the next band lies 0.02 eV lower. Among the states within 0.1 eV of the edge, that vertical distance falls to zero.", "With a gap under 0.1 eV the masses are unsure, since a slight error in the levels could close it, or change a light mass greatly.", "A check of the slopes at some points suggests that the interpolation makes the holes about 9% too heavy.", "The remaining notes are on the crystal's structure and ground state.", "Spin–orbit coupling takes the ground state's density of states at the Fermi level from 0.00 to 1.68 per eV per atom."]}, "run_times": {"this_property": ["r²SCAN single point with band energies, 2 runs (14 atoms, 256 k-points): 13 s (bands at 2 k-points) and 18 s (bands at 40 k-points) on 4 vCPUs (Intel Xeon).", "r²SCAN single point with band energies, 5 runs (14 atoms, 256 k-points): from 6 s (bands at 147 k-points) to 18 s (bands at 320 k-points) on 16 vCPUs, summing to 64 s.", "BoltzTraP2, band interpolation and Boltzmann transport (14 atoms, 18 bands, 378 irreducible k-points): 20 s on 4 vCPUs (Intel Xeon).", "Together these used 20 vCPU-minutes."]}}